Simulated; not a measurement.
{"formula": "Rb2Ca2BiAs", "space_group": "P4mm", "property": "relaxed structure and formation energy", "method": {"name": "r²SCAN+rVV10", "program": "dft"}, "notes": ["A learned potential took the relaxation's first steps, and DFT finished it. No distortion of lower symmetry was looked for, except any that an order of spins or orbitals brings, so the crystal may be unstable against one.", "The values with spin–orbit coupling rest on a further run, with no atom moved. All the others leave it out.", "The hull is built from a list of measured and predicted phases of these elements, in the same method. Most of those were relaxed by a learned potential and then loosely by DFT, which in a few left the potential's cell as it was.", "Without spin–orbit coupling, which lowers free atoms of Tl, Pb, Bi and Po, the cohesive energy is too high.", "A label such as Rb1 counts that element's sites, in the structure's order.", "The formation energy is relative to bcc Rb, fcc Ca, rhombohedral Bi and grey As.", "Our list of phases has no other structure of this formula, so none was compared.", "Without spin–orbit coupling, the gap in r²SCAN+rVV10 of a compound of Pb, Bi or Po can be far wider than the real one, as it is in PbTe and Bi₂Te₃.", "With spin–orbit coupling a gap in r²SCAN+rVV10 is usually too narrow, so it needn't be nearer the real one than the gap without."], "structure": {"cell": {"a": 5.258, "c": 8.273}, "sites": [["Rb", "1a", 0, 0, 0], ["Rb", "1b", 0.5, 0.5, 0.2625], ["Ca", "2c", 0.5, 0, 0.6516], ["Bi", "1a", 0, 0, 0.4351], ["As", "1b", 0.5, 0.5, 0.8214]], "relaxed_in": "r²SCAN+rVV10", "before_relaxation": {"source": "a calculated one from the Open Quantum Materials Database", "space_group": "P4mm", "cell": {"a": 5.296, "c": 8.385}, "sites": [["Rb", "1a", 0, 0, 0], ["Rb", "1b", 0.5, 0.5, 0.263], ["Ca", "2c", 0.5, 0, 0.6531], ["Bi", "1a", 0, 0, 0.4333], ["As", "1b", 0.5, 0.5, 0.8224]]}}, "values": {"formation_energy_eV_per_atom": -0.949, "energy_above_hull_meV_per_atom": 14, "cohesive_energy_eV_per_atom": 2.9, "band_gap_eV": 1.52, "gap_is_direct": false, "least_direct_gap_eV": 1.53, "density_g_per_cm3": 3.88, "volume_Å3_per_atom": 38.13, "magnetic_order": "none", "formation_energy_with_spin_orbit_eV_per_atom": -0.94, "band_gap_with_spin_orbit_eV": 1.1, "least_direct_gap_with_spin_orbit_eV": 1.1, "dimensions_of_bonding": 3, "is_polar": true, "nearest_neighbours_Å": {"Ca–As": 2.98, "Ca–Bi": 3.18, "Rb–Bi": 3.6, "Rb–As": 3.65}, "neighbours": {"Rb1": "1 Bi at 3.60 Å, 4 Ca at 3.90 Å, 4 As at 4.00 Å and 4 Rb at 4.31 Å", "Rb2": "1 As at 3.65 Å, 4 Bi at 3.98 Å, 4 Ca at 4.16 Å and 4 Rb at 4.31 Å", "Ca": "2 As at 2.98 Å, 2 Bi at 3.18 Å, 4 Ca at 3.72 Å and 2 Rb at 3.90 Å", "Bi": "4 Ca at 3.18 Å and 5 Rb (1 at 3.60 and 4 at 3.98 Å) [1 more Rb at 4.67 Å]", "As": "4 Ca at 2.98 Å and 5 Rb (1 at 3.65 and 4 at 4.00 Å)"}, "lowest_mixture_of_other_formulas": [{"formula": "RbCaAs", "space_group": "P4/nmm", "share_of_atoms": 0.5, "formation_energy_eV_per_atom": -1.045, "structure_is_from": "the Materials Project"}, {"formula": "RbCaBi", "space_group": "P4/nmm", "share_of_atoms": 0.5, "formation_energy_eV_per_atom": -0.883, "structure_is_by_analogy": true}], "energy_above_that_mixture_meV_per_atom": 14}, "notes_on_the_results": {"notes": ["No moments survive from a start with parallel spins.", "The band gap is indirect, from Z to Γ. The least direct gap lies at Γ."], "on_the_method": {"known_error": "On compounds with a large volume per atom in our tests, it missed measured formation enthalpies by 0.06 eV per atom and volumes by 1.7% on average. Its competing phases and elements may have used any of our builds. Put on one zero, their energies agreed within 0.13 meV per atom in nine of ten, but about one magnetic run in fifty ended in another state."}}, "run_times": {"relaxation_and_ground_state": ["The learned potential PET-MAD, first guess at the structure, which DFT may not use (6 atoms): 18 s on 4 vCPUs (Intel Xeon).", "r²SCAN+rVV10 single point, 2 runs (6 atoms, 36 k-points): 9 s (spin-polarised) and 9 s on 4 vCPUs (Intel Xeon).", "r²SCAN+rVV10 relaxation, 2 runs (6 atoms): 13 s (36 k-points, 6 steps) and 17 s (150 k-points, 2 steps) on 4 vCPUs (Intel Xeon).", "r²SCAN+rVV10 single point with band energies, 2 runs (6 atoms, 36 k-points): 8 s (bands at 12 k-points) and 12 s (bands at 46 k-points) on 4 vCPUs (Intel Xeon).", "r²SCAN+rVV10+SOC single point with band energies (6 atoms, 36 k-points, bands at 11 k-points): 13 s on 4 vCPUs (Intel Xeon).", "r²SCAN+rVV10+SOC single point with band energies (6 atoms, 36 k-points, with a search for the band edges over many further k-points): 9 s on 16 vCPUs (Intel Xeon).", "Together these used 9.0 vCPU-minutes."]}}